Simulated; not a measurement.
{"material": "amorphous Ti₀.₉Sr₀.₁O₁.₉ on GaN", "family": "amorphous insulators on GaN and silicon carbide", "design": {"channel": "GaN", "host": "Ti", "guest": "Sr", "share": 0.1, "nitrogen": 0}, "what": "one periodic stack of amorphous Ti₀.₉Sr₀.₁O₁.₉ and GaN(0001), with two interfaces", "formula": "Ga120Sr4Ti34H18N120O81", "method": "Quenched from the melt with the learned potential PET-MAD, and partly relaxed in r²SCAN with the channel's inner planes held. The barriers use this stack's line-up, HSE06 edges for the channel, and dielectric-dependent PBE0 edges for the vibrating glass. The channel is two mirrored halves, whose backs are capped with hydrogen and face each other across a gap.", "check_against_measurements": {"summary": "Barriers for holes were compared with 18 photoemission values from three groups, mostly of simple oxides on GaN. A change of insulator within one group's values was 0.63 eV off, against 1.03 eV for predicting no change, but among the metal oxides alone it was hardly better than predicting no change. Barriers for electrons failed the same check (1.6 eV off, no better than no change), and oxynitrides, the interface's own dipole and the other properties are unchecked.", "properties": {"barrier for holes": {"bar": "missed, with an error in a change of 0.63 eV, where 0.5 was allowed and predicting no change gives 1.03", "least_change_taken_as_resolved": "0.65 eV"}}, "failed": {"barrier for electrons": "an error in a change of 1.63 eV, against a bar of 0.50 and 1.60 for predicting no change"}}, "known_limit": "Against 12 measured cases on GaN and SiC, ten of this method's conduction edges were within about 0.8 eV, as often high as low. MgO's was about 3 eV too low, and that of an oxide of Al and Ti 1.5 eV too high. So a change in the barrier for electrons between insulators was no better than predicting none.", "caveats": ["By our own rule, a cell is partly crystallised if its cations' strongest Bragg peak is over half a perfect crystal's. Glassy ones have 0.15 to 0.4 of it, and some lie between.", "The hybrid's gaps of these glasses can miss those of real films by about 2 eV either way. Silica's is 9.9 eV against a measured 8.9 (Afanas'ev and Stesmans, 2000), and MgO's barriers on GaN are 2.3 eV for holes and 0.1 for electrons, against a measured 1.2 and 2.8 (Supardan and colleagues, 2019)."], "against_photoemission": "This very pair wasn't compared. In the check's TiO₂ on GaN, the insulator's conduction edge over the channel's valence edge is 0.53 eV above one group's measured value, and the barrier for holes is 0.34 eV above one group's measured value. This design may miss by another amount.", "quench_ps": 13.8, "partly_crystallised": false, "strongest_bragg_peak_of_the_cations": 0.208, "barriers_ev": {"electrons": 1.008, "holes": 0.461}, "r2scan_gap_at_one_k_point_ev": 2.32, "largest_force_left_ev_angstrom": 0.472, "structure_from_learned_potential": {"lattice_angstrom": [[9.567, 5.524, 0.0], [-9.567, 5.524, 0.0], [0.0, 0.0, 45.916]], "sites_fractional": [["Ga", 0.9975, 0.5023, 0.6098], ["Ga", 0.1616, 0.8347, 0.6105], ["Ga", 0.9952, 0.9993, 0.6121], ["Ga", 0.1668, 0.3363, 0.6123], ["Ga", 0.3265, 0.6701, 0.609], ["Ga", 0.3288, 0.1675, 0.6101], ["Ga", 0.4967, 0.503, 0.6097], ["Ga", 0.6548, 0.834, 0.6119], ["Ga", 0.497, 0.0019, 0.6117], ["Ga", 0.6651, 0.337, 0.6083], ["Ga", 0.826, 0.6671, 0.6113], ["Ga", 0.8333, 0.1692, 0.6104], ["N", 0.1611, 0.67, 0.5955], ["N", 0.331, 0.0014, 0.5975], ["N", 0.1609, 0.1669, 0.5972], ["N", 0.3302, 0.5036, 0.5972], ["N", 0.4937, 0.8371, 0.596], ["N", 0.4955, 0.3336, 0.5964], ["N", 0.6611, 0.6709, 0.5969], ["N", 0.8283, 0.9985, 0.5984], ["N", 0.6637, 0.1676, 0.5971], ["N", 0.8311, 0.5034, 0.5963], ["N", 0.9935, 0.8329, 0.5974], ["N", 0.0009, 0.3356, 0.5973], ["Ga", 0.166, 0.6674, 0.5538], ["Ga", 0.3335, 0.9999, 0.5547], ["Ga", 0.1654, 0.1666, 0.5547], ["Ga", 0.3327, 0.5002, 0.5545], ["Ga", 0.4997, 0.8341, 0.5541], ["Ga", 0.4991, 0.3331, 0.554], ["Ga", 0.6662, 0.6677, 0.5545], ["Ga", 0.8328, 0.9992, 0.5551], ["Ga", 0.666, 0.1661, 0.5544], ["Ga", 0.8337, 0.5011, 0.5541], ["Ga", 0.999, 0.8332, 0.5548], ["Ga", 0.0007, 0.3337, 0.5547], ["N", 0.0, 0.5, 0.5406], ["N", 0.1667, 0.8333, 0.5406], ["N", 0.0, 0.0, 0.5406], ["N", 0.1667, 0.3333, 0.5406], ["N", 0.3333, 0.6667, 0.5406], ["N", 0.3333, 0.1667, 0.5406], ["N", 0.5, 0.5, 0.5406], ["N", 0.6667, 0.8333, 0.5406], ["N", 0.5, 0.0, 0.5406], ["N", 0.6667, 0.3333, 0.5406], ["N", 0.8333, 0.6667, 0.5406], ["N", 0.8333, 0.1667, 0.5406], ["Ga", 0.0, 0.5, 0.4979], ["Ga", 0.1667, 0.8333, 0.4979], ["Ga", 0.0, 0.0, 0.4979], ["Ga", 0.1667, 0.3333, 0.4979], ["Ga", 0.3333, 0.6667, 0.4979], ["Ga", 0.3333, 0.1667, 0.4979], ["Ga", 0.5, 0.5, 0.4979], ["Ga", 0.6667, 0.8333, 0.4979], ["Ga", 0.5, 0.0, 0.4979], ["Ga", 0.6667, 0.3333, 0.4979], ["Ga", 0.8333, 0.6667, 0.4979], ["Ga", 0.8333, 0.1667, 0.4979], ["N", 0.1667, 0.6667, 0.484], ["N", 0.3333, 1.0, 0.484], ["N", 0.1667, 0.1667, 0.484], ["N", 0.3333, 0.5, 0.484], ["N", 0.5, 0.8333, 0.484], ["N", 0.5, 0.3333, 0.484], ["N", 0.6667, 0.6667, 0.484], ["N", 0.8333, 1.0, 0.484], ["N", 0.6667, 0.1667, 0.484], ["N", 0.8333, 0.5, 0.484], ["N", 0.0, 0.8333, 0.484], ["N", 1.0, 0.3333, 0.484], ["Ga", 0.1667, 0.6667, 0.4414], ["Ga", 0.3333, 1.0, 0.4414], ["Ga", 0.1667, 0.1667, 0.4414], ["Ga", 0.3333, 0.5, 0.4414], ["Ga", 0.5, 0.8333, 0.4414], ["Ga", 0.5, 0.3333, 0.4414], ["Ga", 0.6667, 0.6667, 0.4414], ["Ga", 0.8333, 1.0, 0.4414], ["Ga", 0.6667, 0.1667, 0.4414], ["Ga", 0.8333, 0.5, 0.4414], ["Ga", 0.0, 0.8333, 0.4414], ["Ga", 1.0, 0.3333, 0.4414], ["N", 0.0, 0.5, 0.4274], ["N", 0.1667, 0.8333, 0.4274], ["N", 0.0, 0.0, 0.4274], ["N", 0.1667, 0.3333, 0.4274], ["N", 0.3333, 0.6667, 0.4274], ["N", 0.3333, 0.1667, 0.4274], ["N", 0.5, 0.5, 0.4274], ["N", 0.6667, 0.8333, 0.4274], ["N", 0.5, 0.0, 0.4274], ["N", 0.6667, 0.3333, 0.4274], ["N", 0.8333, 0.6667, 0.4274], ["N", 0.8333, 0.1667, 0.4274], ["Ga", 0.0, 0.5, 0.3848], ["Ga", 0.1667, 0.8333, 0.3848], ["Ga", 0.0, 0.0, 0.3848], ["Ga", 0.1667, 0.3333, 0.3848], ["Ga", 0.3333, 0.6667, 0.3848], ["Ga", 0.3333, 0.1667, 0.3848], ["Ga", 0.5, 0.5, 0.3848], ["Ga", 0.6667, 0.8333, 0.3848], ["Ga", 0.5, 0.0, 0.3848], ["Ga", 0.6667, 0.3333, 0.3848], ["Ga", 0.8333, 0.6667, 0.3848], ["Ga", 0.8333, 0.1667, 0.3848], ["N", 0.1667, 0.6667, 0.3709], ["N", 0.3333, 1.0, 0.3709], ["N", 0.1667, 0.1667, 0.3709], ["N", 0.3333, 0.5, 0.3709], ["N", 0.5, 0.8333, 0.3709], ["N", 0.5, 0.3333, 0.3709], ["N", 0.6667, 0.6667, 0.3709], ["N", 0.8333, 1.0, 0.3709], ["N", 0.6667, 0.1667, 0.3709], ["N", 0.8333, 0.5, 0.3709], ["N", 0.0, 0.8333, 0.3709], ["N", 1.0, 0.3333, 0.3709], ["H", 0.3333, 1.0, 0.3487], ["H", 0.1667, 0.1667, 0.3487], ["H", 0.3333, 0.5, 0.3487], ["H", 0.5, 0.8333, 0.3487], ["H", 0.6667, 0.6667, 0.3487], ["H", 0.6667, 0.1667, 0.3487], ["H", 0.8333, 0.5, 0.3487], ["H", 0.0, 0.8333, 0.3487], ["H", 1.0, 0.3333, 0.3487], ["Ga", 0.9993, 0.5016, 0.002], ["Ga", 0.1684, 0.8391, 0.9987], ["Ga", 0.0015, 0.9977, 0.9972], ["Ga", 0.1645, 0.3326, 0.9994], ["Ga", 0.3295, 0.6659, 0.0006], ["Ga", 0.3352, 0.1718, 0.9999], ["Ga", 0.4949, 0.4968, 0.9989], ["Ga", 0.6655, 0.8335, 0.0068], ["Ga", 0.4972, 0.004, 0.0022], ["Ga", 0.6675, 0.3367, 0.0013], ["Ga", 0.834, 0.6673, 0.0008], ["Ga", 0.8286, 0.165, 0.9977], ["N", 0.1658, 0.6718, 0.0143], ["N", 0.332, 0.0042, 0.0148], ["N", 0.1628, 0.1658, 0.013], ["N", 0.3303, 0.4994, 0.0142], ["N", 0.4979, 0.833, 0.0141], ["N", 0.5007, 0.3358, 0.0145], ["N", 0.6635, 0.6647, 0.0134], ["N", 0.835, 0.0004, 0.0129], ["N", 0.668, 0.1691, 0.0144], ["N", 0.8346, 0.5034, 0.0155], ["N", 0.9994, 0.8347, 0.0138], ["N", 0.9956, 0.3298, 0.0133], ["Ga", 0.1663, 0.6681, 0.0566], ["Ga", 0.3323, 0.0006, 0.0567], ["Ga", 0.1661, 0.1664, 0.0558], ["Ga", 0.3328, 0.4994, 0.0564], ["Ga", 0.4982, 0.833, 0.0574], ["Ga", 0.4999, 0.3332, 0.0566], ["Ga", 0.6661, 0.6643, 0.057], ["Ga", 0.8362, 0.0023, 0.0565], ["Ga", 0.6678, 0.1676, 0.0566], ["Ga", 0.8337, 0.5004, 0.0572], ["Ga", 0.0007, 0.8341, 0.0561], ["Ga", 0.9995, 0.3325, 0.0561], ["N", 0.0, 0.5, 0.0705], ["N", 0.1667, 0.8333, 0.0705], ["N", 0.0, 0.0, 0.0705], ["N", 0.1667, 0.3333, 0.0705], ["N", 0.3333, 0.6667, 0.0705], ["N", 0.3333, 0.1667, 0.0705], ["N", 0.5, 0.5, 0.0705], ["N", 0.6667, 0.8333, 0.0705], ["N", 0.5, 0.0, 0.0705], ["N", 0.6667, 0.3333, 0.0705], ["N", 0.8333, 0.6667, 0.0705], ["N", 0.8333, 0.1667, 0.0705], ["Ga", 0.0, 0.5, 0.1131], ["Ga", 0.1667, 0.8333, 0.1131], ["Ga", 0.0, 0.0, 0.1131], ["Ga", 0.1667, 0.3333, 0.1131], ["Ga", 0.3333, 0.6667, 0.1131], ["Ga", 0.3333, 0.1667, 0.1131], ["Ga", 0.5, 0.5, 0.1131], ["Ga", 0.6667, 0.8333, 0.1131], ["Ga", 0.5, 0.0, 0.1131], ["Ga", 0.6667, 0.3333, 0.1131], ["Ga", 0.8333, 0.6667, 0.1131], ["Ga", 0.8333, 0.1667, 0.1131], ["N", 0.1667, 0.6667, 0.1271], ["N", 0.3333, 1.0, 0.1271], ["N", 0.1667, 0.1667, 0.1271], ["N", 0.3333, 0.5, 0.1271], ["N", 0.5, 0.8333, 0.1271], ["N", 0.5, 0.3333, 0.1271], ["N", 0.6667, 0.6667, 0.1271], ["N", 0.8333, 1.0, 0.1271], ["N", 0.6667, 0.1667, 0.1271], ["N", 0.8333, 0.5, 0.1271], ["N", 0.0, 0.8333, 0.1271], ["N", 1.0, 0.3333, 0.1271], ["Ga", 0.1667, 0.6667, 0.1697], ["Ga", 0.3333, 1.0, 0.1697], ["Ga", 0.1667, 0.1667, 0.1697], ["Ga", 0.3333, 0.5, 0.1697], ["Ga", 0.5, 0.8333, 0.1697], ["Ga", 0.5, 0.3333, 0.1697], ["Ga", 0.6667, 0.6667, 0.1697], ["Ga", 0.8333, 1.0, 0.1697], ["Ga", 0.6667, 0.1667, 0.1697], ["Ga", 0.8333, 0.5, 0.1697], ["Ga", 0.0, 0.8333, 0.1697], ["Ga", 1.0, 0.3333, 0.1697], ["N", 0.0, 0.5, 0.1836], ["N", 0.1667, 0.8333, 0.1836], ["N", 0.0, 0.0, 0.1836], ["N", 0.1667, 0.3333, 0.1836], ["N", 0.3333, 0.6667, 0.1836], ["N", 0.3333, 0.1667, 0.1836], ["N", 0.5, 0.5, 0.1836], ["N", 0.6667, 0.8333, 0.1836], ["N", 0.5, 0.0, 0.1836], ["N", 0.6667, 0.3333, 0.1836], ["N", 0.8333, 0.6667, 0.1836], ["N", 0.8333, 0.1667, 0.1836], ["Ga", 0.0, 0.5, 0.2263], ["Ga", 0.1667, 0.8333, 0.2263], ["Ga", 0.0, 0.0, 0.2263], ["Ga", 0.1667, 0.3333, 0.2263], ["Ga", 0.3333, 0.6667, 0.2263], ["Ga", 0.3333, 0.1667, 0.2263], ["Ga", 0.5, 0.5, 0.2263], ["Ga", 0.6667, 0.8333, 0.2263], ["Ga", 0.5, 0.0, 0.2263], ["Ga", 0.6667, 0.3333, 0.2263], ["Ga", 0.8333, 0.6667, 0.2263], ["Ga", 0.8333, 0.1667, 0.2263], ["N", 0.1667, 0.6667, 0.2402], ["N", 0.3333, 1.0, 0.2402], ["N", 0.1667, 0.1667, 0.2402], ["N", 0.3333, 0.5, 0.2402], ["N", 0.5, 0.8333, 0.2402], ["N", 0.5, 0.3333, 0.2402], ["N", 0.6667, 0.6667, 0.2402], ["N", 0.8333, 1.0, 0.2402], ["N", 0.6667, 0.1667, 0.2402], ["N", 0.8333, 0.5, 0.2402], ["N", 0.0, 0.8333, 0.2402], ["N", 1.0, 0.3333, 0.2402], ["H", 0.3333, 1.0, 0.2624], ["H", 0.1667, 0.1667, 0.2624], ["H", 0.3333, 0.5, 0.2624], ["H", 0.5, 0.8333, 0.2624], ["H", 0.6667, 0.6667, 0.2624], ["H", 0.6667, 0.1667, 0.2624], ["H", 0.8333, 0.5, 0.2624], ["H", 0.0, 0.8333, 0.2624], ["H", 1.0, 0.3333, 0.2624], ["O", 0.1996, 0.1794, 0.6978], ["Ti", 0.5014, 0.4475, 0.7284], ["Ti", 0.7662, 0.669, 0.8401], ["O", 0.3062, 0.1561, 0.6506], ["O", 0.8903, 0.0618, 0.7118], ["O", 0.2112, 0.8866, 0.8551], ["O", 0.5842, 0.8676, 0.9219], ["O", 0.1349, 0.7151, 0.8008], ["O", 0.5042, 0.1486, 0.8584], ["O", 0.8015, 0.5378, 0.7563], ["O", 0.4717, 0.7331, 0.7017], ["Ti", 0.2349, 0.1137, 0.7354], ["O", 0.8084, 0.8421, 0.9107], ["O", 0.4713, 0.4826, 0.9599], ["O", 0.3847, 0.8881, 0.8165], ["O", 0.6398, 0.6367, 0.8094], ["O", 0.1709, 0.4189, 0.7427], ["O", 0.4948, 0.3369, 0.6932], ["O", 0.138, 0.3838, 0.8617], ["Ti", 0.6294, 0.0385, 0.9382], ["Ti", 0.1556, 0.0085, 0.6708], ["O", 0.1808, 0.2683, 0.7997], ["O", 0.497, 0.0078, 0.963], ["O", 0.366, 0.4626, 0.7061], ["Sr", 0.9913, 0.1505, 0.9184], ["Ti", 0.6805, 0.8751, 0.8897], ["O", 0.3082, 0.7021, 0.6481], ["Ti", 0.8557, 0.4679, 0.8733], ["O", 0.0781, 0.4911, 0.9076], ["Ti", 0.1995, 0.2849, 0.8396], ["O", 0.8399, 0.6658, 0.9605], ["O", 0.8032, 0.2995, 0.8569], ["O", 0.4879, 0.36, 0.9046], ["Ti", 0.3299, 0.329, 0.6747], ["O", 0.8376, 0.9036, 0.791], ["O", 0.1686, 0.5585, 0.6978], ["Ti", 0.4486, 0.8235, 0.671], ["Ti", 0.8472, 0.5012, 0.9424], ["O", 0.6743, 0.344, 0.6495], ["O", 0.8664, 0.8193, 0.7345], ["O", 0.6814, 0.8946, 0.7493], ["O", 0.0525, 0.717, 0.7483], ["O", 0.1562, 0.9456, 0.709], ["O", 0.8881, 0.6516, 0.8107], ["Ti", 0.1164, 0.6718, 0.6729], ["O", 0.7014, 0.374, 0.9628], ["O", 0.3298, 0.1962, 0.9603], ["O", 0.025, 0.6224, 0.8607], ["O", 0.9325, 0.811, 0.8529], ["Ti", 0.095, 0.3646, 0.7776], ["O", 0.0004, 0.9823, 0.9566], ["Sr", 0.3653, 0.1034, 0.8096], ["O", 0.1817, 0.8855, 0.9602], ["Ti", 0.3691, 0.3644, 0.9311], ["Ti", 0.3026, 0.7138, 0.7922], ["O", 0.6031, 0.8285, 0.6504], ["O", 0.2299, 0.1935, 0.9117], ["O", 0.3123, 0.0039, 0.7529], ["Ti", 0.061, 0.8069, 0.8268], ["O", 0.3545, 0.0468, 0.909], ["O", 0.7906, 0.0615, 0.8863], ["Ti", 0.0054, 0.0616, 0.8017], ["Ti", 0.9555, 0.5859, 0.7803], ["Ti", 0.662, 0.1368, 0.8727], ["O", 0.9778, 0.6597, 0.6945], ["O", 0.7387, 0.229, 0.7005], ["O", 0.692, 0.5731, 0.7055], ["O", 0.0012, 0.9868, 0.6531], ["O", 0.1122, 0.9652, 0.807], ["O", 0.6255, 0.1496, 0.9097], ["O", 0.3075, 0.496, 0.9125], ["O", 0.5571, 0.9356, 0.8648], ["O", 0.7753, 0.6403, 0.6499], ["O", 0.9481, 0.6648, 0.9135], ["O", 0.4974, 0.7463, 0.7971], ["Ti", 0.1709, 0.5045, 0.9426], ["O", 0.3479, 0.6725, 0.8502], ["Ti", 0.8765, 0.6668, 0.7275], ["O", 0.3903, 0.2859, 0.7483], ["O", 0.2881, 0.1914, 0.8526], ["Ti", 0.6482, 0.4822, 0.6692], ["Ti", 0.489, 0.6328, 0.8318], ["O", 0.0855, 0.9161, 0.9075], ["Ti", 0.8778, 0.0051, 0.7473], ["O", 0.4925, 0.4724, 0.6497], ["Sr", 0.7399, 0.8245, 0.6905], ["Ti", 0.372, 0.8519, 0.8553], ["Ti", 0.2307, 0.035, 0.9357], ["Ti", 0.3945, 0.1941, 0.8843], ["O", 0.1522, 0.3417, 0.9585], ["O", 0.6332, 0.7239, 0.8604], ["O", 0.2965, 0.6529, 0.9615], ["Ti", 0.681, 0.1878, 0.6665], ["O", 0.5486, 0.6002, 0.7514], ["O", 0.1979, 0.3427, 0.6521], ["O", 0.087, 0.0652, 0.7562], ["O", 0.971, 0.4331, 0.7815], ["O", 0.7295, 0.5149, 0.8597], ["O", 0.8313, 0.1854, 0.6501], ["Sr", 0.0014, 0.294, 0.6925], ["Ti", 0.6456, 0.7593, 0.7758], ["O", 0.3002, 0.8286, 0.6966], ["O", 0.5146, 0.0141, 0.6537], ["Ti", 0.225, 0.5413, 0.8824], ["O", 0.1534, 0.8476, 0.6512], ["O", 0.2618, 0.749, 0.8928], ["Ti", 0.9284, 0.816, 0.9316], ["O", 0.9997, 0.4975, 0.9611], ["O", 0.3889, 0.4558, 0.8386], ["O", 0.9459, 0.1672, 0.7738], ["O", 0.3035, 0.7251, 0.751], ["O", 0.0157, 0.5268, 0.6491], ["Ti", 0.1087, 0.7672, 0.8885], ["O", 0.7958, 0.4039, 0.9094], ["Ti", 0.2291, 0.8447, 0.7321], ["O", 0.2343, 0.5332, 0.7974], ["O", 0.8, 0.1223, 0.9582], ["O", 0.0147, 0.1191, 0.838], ["Ti", 0.3047, 0.5923, 0.7216]]}, "structure_after_r2scan": {"lattice_angstrom": [[9.567, 5.524, 0.0], [-9.567, 5.524, 0.0], [0.0, 0.0, 45.916]], "sites_fractional": [["Ga", 0.0015, 0.5012, 0.6099], ["Ga", 0.1656, 0.8328, 0.6109], ["Ga", 0.9999, 0.9977, 0.6126], ["Ga", 0.1707, 0.3343, 0.6129], ["Ga", 0.3308, 0.6683, 0.6089], ["Ga", 0.3325, 0.1654, 0.61], ["Ga", 0.5006, 0.501, 0.6104], ["Ga", 0.6605, 0.8327, 0.6122], ["Ga", 0.5006, 0.9996, 0.612], ["Ga", 0.669, 0.3348, 0.6083], ["Ga", 0.8295, 0.6653, 0.6115], ["Ga", 0.8377, 0.168, 0.6104], ["N", 0.1655, 0.669, 0.5957], ["N", 0.3347, 0.9995, 0.5975], ["N", 0.1646, 0.1653, 0.5974], ["N", 0.3339, 0.5013, 0.5974], ["N", 0.4985, 0.8356, 0.5963], ["N", 0.4995, 0.3323, 0.5965], ["N", 0.6645, 0.6689, 0.5971], ["N", 0.833, 0.9974, 0.5985], ["N", 0.6674, 0.1657, 0.5971], ["N", 0.8347, 0.5019, 0.5964], ["N", 0.9974, 0.8313, 0.5977], ["N", 0.005, 0.3347, 0.5974], ["Ga", 0.1665, 0.6674, 0.554], ["Ga", 0.3339, 0.9996, 0.5548], ["Ga", 0.1657, 0.1665, 0.5549], ["Ga", 0.3331, 0.4998, 0.5547], ["Ga", 0.5003, 0.8341, 0.5544], ["Ga", 0.4996, 0.3331, 0.5542], ["Ga", 0.6665, 0.6674, 0.5548], ["Ga", 0.8334, 0.999, 0.5553], ["Ga", 0.6664, 0.1658, 0.5545], ["Ga", 0.8341, 0.5011, 0.5542], ["Ga", 0.9995, 0.833, 0.555], ["Ga", 0.0014, 0.3337, 0.5548], ["N", 0.0, 0.5, 0.5406], ["N", 0.1667, 0.8333, 0.5406], ["N", 0.0, 0.0, 0.5406], ["N", 0.1667, 0.3333, 0.5406], ["N", 0.3333, 0.6667, 0.5406], ["N", 0.3333, 0.1667, 0.5406], ["N", 0.5, 0.5, 0.5406], ["N", 0.6667, 0.8333, 0.5406], ["N", 0.5, 0.0, 0.5406], ["N", 0.6667, 0.3333, 0.5406], ["N", 0.8333, 0.6667, 0.5406], ["N", 0.8333, 0.1667, 0.5406], ["Ga", 0.0, 0.5, 0.4979], ["Ga", 0.1667, 0.8333, 0.4979], ["Ga", 0.0, 0.0, 0.4979], ["Ga", 0.1667, 0.3333, 0.4979], ["Ga", 0.3333, 0.6667, 0.4979], ["Ga", 0.3333, 0.1667, 0.4979], ["Ga", 0.5, 0.5, 0.4979], ["Ga", 0.6667, 0.8333, 0.4979], ["Ga", 0.5, 0.0, 0.4979], ["Ga", 0.6667, 0.3333, 0.4979], ["Ga", 0.8333, 0.6667, 0.4979], ["Ga", 0.8333, 0.1667, 0.4979], ["N", 0.1667, 0.6667, 0.484], ["N", 0.3333, 1.0, 0.484], ["N", 0.1667, 0.1667, 0.484], ["N", 0.3333, 0.5, 0.484], ["N", 0.5, 0.8333, 0.484], ["N", 0.5, 0.3333, 0.484], ["N", 0.6667, 0.6667, 0.484], ["N", 0.8333, 1.0, 0.484], ["N", 0.6667, 0.1667, 0.484], ["N", 0.8333, 0.5, 0.484], ["N", 0.0, 0.8333, 0.484], ["N", 1.0, 0.3333, 0.484], ["Ga", 0.1667, 0.6667, 0.4414], ["Ga", 0.3333, 1.0, 0.4414], ["Ga", 0.1667, 0.1667, 0.4414], ["Ga", 0.3333, 0.5, 0.4414], ["Ga", 0.5, 0.8333, 0.4414], ["Ga", 0.5, 0.3333, 0.4414], ["Ga", 0.6667, 0.6667, 0.4414], ["Ga", 0.8333, 1.0, 0.4414], ["Ga", 0.6667, 0.1667, 0.4414], ["Ga", 0.8333, 0.5, 0.4414], ["Ga", 0.0, 0.8333, 0.4414], ["Ga", 1.0, 0.3333, 0.4414], ["N", 0.0, 0.5, 0.4274], ["N", 0.1667, 0.8333, 0.4274], ["N", 0.0, 0.0, 0.4274], ["N", 0.1667, 0.3333, 0.4274], ["N", 0.3333, 0.6667, 0.4274], ["N", 0.3333, 0.1667, 0.4274], ["N", 0.5, 0.5, 0.4274], ["N", 0.6667, 0.8333, 0.4274], ["N", 0.5, 0.0, 0.4274], ["N", 0.6667, 0.3333, 0.4274], ["N", 0.8333, 0.6667, 0.4274], ["N", 0.8333, 0.1667, 0.4274], ["Ga", 0.0, 0.5, 0.3848], ["Ga", 0.1667, 0.8333, 0.3848], ["Ga", 0.0, 0.0, 0.3848], ["Ga", 0.1667, 0.3333, 0.3848], ["Ga", 0.3333, 0.6667, 0.3848], ["Ga", 0.3333, 0.1667, 0.3848], ["Ga", 0.5, 0.5, 0.3848], ["Ga", 0.6667, 0.8333, 0.3848], ["Ga", 0.5, 0.0, 0.3848], ["Ga", 0.6667, 0.3333, 0.3848], ["Ga", 0.8333, 0.6667, 0.3848], ["Ga", 0.8333, 0.1667, 0.3848], ["N", 0.1667, 0.6667, 0.3709], ["N", 0.3333, 1.0, 0.3709], ["N", 0.1667, 0.1667, 0.3709], ["N", 0.3333, 0.5, 0.3709], ["N", 0.5, 0.8333, 0.3709], ["N", 0.5, 0.3333, 0.3709], ["N", 0.6667, 0.6667, 0.3709], ["N", 0.8333, 1.0, 0.3709], ["N", 0.6667, 0.1667, 0.3709], ["N", 0.8333, 0.5, 0.3709], ["N", 0.0, 0.8333, 0.3709], ["N", 1.0, 0.3333, 0.3709], ["H", 0.3333, 1.0, 0.3487], ["H", 0.1667, 0.1667, 0.3487], ["H", 0.3333, 0.5, 0.3487], ["H", 0.5, 0.8333, 0.3487], ["H", 0.6667, 0.6667, 0.3487], ["H", 0.6667, 0.1667, 0.3487], ["H", 0.8333, 0.5, 0.3487], ["H", 0.0, 0.8333, 0.3487], ["H", 1.0, 0.3333, 0.3487], ["Ga", 0.0013, 0.5013, 0.0011], ["Ga", 0.1693, 0.8407, 0.9977], ["Ga", 0.0018, 0.9975, 0.9976], ["Ga", 0.1663, 0.3345, 0.9998], ["Ga", 0.3308, 0.6661, 1.0], ["Ga", 0.3389, 0.169, 0.0015], ["Ga", 0.4949, 0.494, 0.9977], ["Ga", 0.6676, 0.8329, 0.0062], ["Ga", 0.4985, 0.002, 0.0008], ["Ga", 0.6688, 0.3363, 0.0009], ["Ga", 0.8375, 0.6666, 0.0002], ["Ga", 0.8306, 0.1646, 0.999], ["N", 0.1669, 0.6723, 0.0136], ["N", 0.3336, 0.9994, 0.015], ["N", 0.1667, 0.1667, 0.0126], ["N", 0.3332, 0.5002, 0.0139], ["N", 0.4995, 0.8318, 0.014], ["N", 0.5037, 0.3373, 0.0148], ["N", 0.6654, 0.6632, 0.0123], ["N", 0.8362, 0.9998, 0.0138], ["N", 0.6674, 0.1674, 0.0141], ["N", 0.837, 0.5029, 0.0153], ["N", 0.0009, 0.8346, 0.0139], ["N", 0.9972, 0.3305, 0.0137], ["Ga", 0.1663, 0.6683, 0.056], ["Ga", 0.3326, 0.9993, 0.0567], ["Ga", 0.1663, 0.1665, 0.0557], ["Ga", 0.3334, 0.4998, 0.0561], ["Ga", 0.4983, 0.833, 0.0571], ["Ga", 0.5007, 0.3341, 0.0566], ["Ga", 0.6663, 0.6639, 0.0564], ["Ga", 0.8359, 0.0018, 0.0567], ["Ga", 0.667, 0.1672, 0.0563], ["Ga", 0.8341, 0.5004, 0.0569], ["Ga", 0.0009, 0.8338, 0.056], ["Ga", 0.9996, 0.333, 0.0562], ["N", 0.0, 0.5, 0.0705], ["N", 0.1667, 0.8333, 0.0705], ["N", 0.0, 0.0, 0.0705], ["N", 0.1667, 0.3333, 0.0705], ["N", 0.3333, 0.6667, 0.0705], ["N", 0.3333, 0.1667, 0.0705], ["N", 0.5, 0.5, 0.0705], ["N", 0.6667, 0.8333, 0.0705], ["N", 0.5, 0.0, 0.0705], ["N", 0.6667, 0.3333, 0.0705], ["N", 0.8333, 0.6667, 0.0705], ["N", 0.8333, 0.1667, 0.0705], ["Ga", 0.0, 0.5, 0.1131], ["Ga", 0.1667, 0.8333, 0.1131], ["Ga", 0.0, 0.0, 0.1131], ["Ga", 0.1667, 0.3333, 0.1131], ["Ga", 0.3333, 0.6667, 0.1131], ["Ga", 0.3333, 0.1667, 0.1131], ["Ga", 0.5, 0.5, 0.1131], ["Ga", 0.6667, 0.8333, 0.1131], ["Ga", 0.5, 0.0, 0.1131], ["Ga", 0.6667, 0.3333, 0.1131], ["Ga", 0.8333, 0.6667, 0.1131], ["Ga", 0.8333, 0.1667, 0.1131], ["N", 0.1667, 0.6667, 0.1271], ["N", 0.3333, 1.0, 0.1271], ["N", 0.1667, 0.1667, 0.1271], ["N", 0.3333, 0.5, 0.1271], ["N", 0.5, 0.8333, 0.1271], ["N", 0.5, 0.3333, 0.1271], ["N", 0.6667, 0.6667, 0.1271], ["N", 0.8333, 1.0, 0.1271], ["N", 0.6667, 0.1667, 0.1271], ["N", 0.8333, 0.5, 0.1271], ["N", 0.0, 0.8333, 0.1271], ["N", 1.0, 0.3333, 0.1271], ["Ga", 0.1667, 0.6667, 0.1697], ["Ga", 0.3333, 1.0, 0.1697], ["Ga", 0.1667, 0.1667, 0.1697], ["Ga", 0.3333, 0.5, 0.1697], ["Ga", 0.5, 0.8333, 0.1697], ["Ga", 0.5, 0.3333, 0.1697], ["Ga", 0.6667, 0.6667, 0.1697], ["Ga", 0.8333, 1.0, 0.1697], ["Ga", 0.6667, 0.1667, 0.1697], ["Ga", 0.8333, 0.5, 0.1697], ["Ga", 0.0, 0.8333, 0.1697], ["Ga", 1.0, 0.3333, 0.1697], ["N", 0.0, 0.5, 0.1836], ["N", 0.1667, 0.8333, 0.1836], ["N", 0.0, 0.0, 0.1836], ["N", 0.1667, 0.3333, 0.1836], ["N", 0.3333, 0.6667, 0.1836], ["N", 0.3333, 0.1667, 0.1836], ["N", 0.5, 0.5, 0.1836], ["N", 0.6667, 0.8333, 0.1836], ["N", 0.5, 0.0, 0.1836], ["N", 0.6667, 0.3333, 0.1836], ["N", 0.8333, 0.6667, 0.1836], ["N", 0.8333, 0.1667, 0.1836], ["Ga", 0.0, 0.5, 0.2263], ["Ga", 0.1667, 0.8333, 0.2263], ["Ga", 0.0, 0.0, 0.2263], ["Ga", 0.1667, 0.3333, 0.2263], ["Ga", 0.3333, 0.6667, 0.2263], ["Ga", 0.3333, 0.1667, 0.2263], ["Ga", 0.5, 0.5, 0.2263], ["Ga", 0.6667, 0.8333, 0.2263], ["Ga", 0.5, 0.0, 0.2263], ["Ga", 0.6667, 0.3333, 0.2263], ["Ga", 0.8333, 0.6667, 0.2263], ["Ga", 0.8333, 0.1667, 0.2263], ["N", 0.1667, 0.6667, 0.2402], ["N", 0.3333, 1.0, 0.2402], ["N", 0.1667, 0.1667, 0.2402], ["N", 0.3333, 0.5, 0.2402], ["N", 0.5, 0.8333, 0.2402], ["N", 0.5, 0.3333, 0.2402], ["N", 0.6667, 0.6667, 0.2402], ["N", 0.8333, 1.0, 0.2402], ["N", 0.6667, 0.1667, 0.2402], ["N", 0.8333, 0.5, 0.2402], ["N", 0.0, 0.8333, 0.2402], ["N", 1.0, 0.3333, 0.2402], ["H", 0.3333, 1.0, 0.2624], ["H", 0.1667, 0.1667, 0.2624], ["H", 0.3333, 0.5, 0.2624], ["H", 0.5, 0.8333, 0.2624], ["H", 0.6667, 0.6667, 0.2624], ["H", 0.6667, 0.1667, 0.2624], ["H", 0.8333, 0.5, 0.2624], ["H", 0.0, 0.8333, 0.2624], ["H", 1.0, 0.3333, 0.2624], ["O", 0.2118, 0.1715, 0.6982], ["Ti", 0.5153, 0.4338, 0.7281], ["Ti", 0.8085, 0.6512, 0.8418], ["O", 0.3155, 0.1512, 0.6504], ["O", 0.9031, 0.0445, 0.7136], ["O", 0.2515, 0.8764, 0.8523], ["O", 0.6307, 0.8596, 0.925], ["O", 0.1721, 0.7075, 0.7995], ["O", 0.5686, 0.1569, 0.8552], ["O", 0.8294, 0.5182, 0.7564], ["O", 0.4846, 0.7223, 0.7014], ["Ti", 0.2519, 0.1031, 0.7353], ["O", 0.8488, 0.8264, 0.9102], ["O", 0.4702, 0.4727, 0.9585], ["O", 0.4245, 0.8694, 0.8164], ["O", 0.6842, 0.6279, 0.8107], ["O", 0.1839, 0.4095, 0.7426], ["O", 0.5044, 0.3267, 0.6923], ["O", 0.1756, 0.3739, 0.8596], ["Ti", 0.6437, 0.0201, 0.9392], ["Ti", 0.1668, 0.0038, 0.671], ["O", 0.2097, 0.2589, 0.7994], ["O", 0.5, 0.984, 0.9616], ["O", 0.3804, 0.4545, 0.7065], ["Sr", 0.0004, 0.1586, 0.9199], ["Ti", 0.7187, 0.8525, 0.8913], ["O", 0.3183, 0.6931, 0.6484], ["Ti", 0.9009, 0.4445, 0.8765], ["O", 0.0572, 0.4423, 0.9058], ["Ti", 0.2389, 0.2737, 0.839], ["O", 0.8608, 0.6654, 0.9601], ["O", 0.857, 0.2799, 0.861], ["O", 0.5011, 0.3778, 0.8991], ["Ti", 0.3389, 0.3219, 0.6746], ["O", 0.8738, 0.896, 0.7931], ["O", 0.176, 0.5474, 0.6977], ["Ti", 0.4605, 0.8145, 0.671], ["Ti", 0.8531, 0.4984, 0.9417], ["O", 0.684, 0.3386, 0.6493], ["O", 0.8628, 0.7929, 0.7394], ["O", 0.7008, 0.8868, 0.7541], ["O", 0.0732, 0.7121, 0.7489], ["O", 0.1755, 0.9393, 0.7091], ["O", 0.9293, 0.6543, 0.8095], ["Ti", 0.1295, 0.666, 0.673], ["O", 0.7111, 0.3726, 0.9628], ["O", 0.3762, 0.1722, 0.9633], ["O", 0.0753, 0.5836, 0.8609], ["O", 0.9876, 0.7774, 0.8571], ["Ti", 0.1213, 0.3573, 0.7787], ["O", 0.9884, 0.9758, 0.9576], ["Sr", 0.4164, 0.0895, 0.8082], ["O", 0.1695, 0.8851, 0.9588], ["Ti", 0.3829, 0.3863, 0.9254], ["Ti", 0.3423, 0.7057, 0.7915], ["O", 0.6181, 0.8256, 0.6512], ["O", 0.2388, 0.2007, 0.9211], ["O", 0.3358, 0.9972, 0.7525], ["Ti", 0.1082, 0.804, 0.8239], ["O", 0.4037, 0.0808, 0.9064], ["O", 0.8265, 0.033, 0.8821], ["Ti", 0.0421, 0.0538, 0.8019], ["Ti", 0.9852, 0.576, 0.7802], ["Ti", 0.702, 0.1132, 0.872], ["O", 0.995, 0.6595, 0.6954], ["O", 0.7417, 0.2112, 0.701], ["O", 0.708, 0.557, 0.706], ["O", 0.0128, 0.9834, 0.6533], ["O", 0.1559, 0.964, 0.8059], ["O", 0.6717, 0.1367, 0.9085], ["O", 0.3063, 0.4972, 0.9115], ["O", 0.5777, 0.912, 0.8682], ["O", 0.7828, 0.6358, 0.6503], ["O", 0.9906, 0.6644, 0.914], ["O", 0.5298, 0.7208, 0.7976], ["Ti", 0.1748, 0.5023, 0.9411], ["O", 0.3764, 0.6499, 0.8513], ["Ti", 0.8913, 0.6532, 0.729], ["O", 0.4064, 0.2747, 0.7483], ["O", 0.3377, 0.1844, 0.8523], ["Ti", 0.6577, 0.4748, 0.6691], ["Ti", 0.529, 0.6191, 0.8323], ["O", 0.127, 0.9228, 0.9068], ["Ti", 0.895, 0.9981, 0.75], ["O", 0.4999, 0.4676, 0.6501], ["Sr", 0.7459, 0.8082, 0.6928], ["Ti", 0.3981, 0.825, 0.8564], ["Ti", 0.2771, 0.0575, 0.9344], ["Ti", 0.4698, 0.2164, 0.8793], ["O", 0.152, 0.3473, 0.9596], ["O", 0.674, 0.705, 0.8618], ["O", 0.2986, 0.6488, 0.9609], ["Ti", 0.6872, 0.1802, 0.6666], ["O", 0.5758, 0.5857, 0.7517], ["O", 0.2041, 0.3343, 0.6525], ["O", 0.1034, 0.0505, 0.7563], ["O", 0.9951, 0.4201, 0.7845], ["O", 0.7785, 0.4927, 0.856], ["O", 0.8392, 0.182, 0.6502], ["Sr", 0.0066, 0.277, 0.6931], ["Ti", 0.6844, 0.7423, 0.7758], ["O", 0.316, 0.8196, 0.6964], ["O", 0.5228, 0.0073, 0.6535], ["Ti", 0.2074, 0.5308, 0.8775], ["O", 0.166, 0.8437, 0.6516], ["O", 0.2775, 0.7399, 0.8925], ["Ti", 0.9776, 0.8257, 0.9349], ["O", 0.0055, 0.4959, 0.9604], ["O", 0.4279, 0.4408, 0.8355], ["O", 0.9696, 0.1581, 0.7758], ["O", 0.3262, 0.7174, 0.7504], ["O", 0.0237, 0.5253, 0.649], ["Ti", 0.1256, 0.7728, 0.8869], ["O", 0.7896, 0.406, 0.9082], ["Ti", 0.2484, 0.8372, 0.7322], ["O", 0.2624, 0.523, 0.7971], ["O", 0.8068, 0.1187, 0.9598], ["O", 0.0612, 0.1046, 0.8392], ["Ti", 0.3145, 0.5805, 0.7211]]}, "definitions": "The barrier for holes is the channel's valence edge less the insulator's, and that for electrons is the insulator's conduction edge less the channel's. By our own rule, the glass's valence edge passes over one filled level for every 20 anions, which in oxides usually puts it 0.2 to 0.7 eV under the highest, and with nitrogen can put it further. Its conduction edge passes over up to as many empty levels that are spread over fewer than ten atoms.", "run_times": ["r²SCAN and HSE06 on the channel's crystal (4 atoms): 11 s on 16 vCPUs (Intel Xeon).", "melt, quench and vibrations of the glass with PET-MAD, 6 runs (104 atoms): 816 to 1,072 s each on 4 vCPUs (Intel Xeon).", "r²SCAN relaxation of the glass in the DFT code, 6 runs (104 atoms): 314 to 592 s each on 16 vCPUs (AMD EPYC, Intel Xeon).", "levels of the glass in the DFT code, once with HSE06 and twice with dielectric-dependent PBE0, 6 runs (104 atoms): 288 to 495 s each on 16 vCPUs (AMD EPYC).", "melt and quench of the insulator on the channel with PET-MAD, 10 runs (287 atoms): 1,360 to 2,589 s each on 16 vCPUs (AMD EPYC).", "r²SCAN relaxation of the stack in the DFT code, 10 runs (377 atoms): 445 to 1,117 s each on 16 vCPUs (AMD EPYC, Intel Xeon)."]}